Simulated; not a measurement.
{"formula": "Ba3Mg2Sb4", "space_group": "C2/m", "property": "Seebeck coefficient against doping and temperature", "of": {"carriers": "electrons"}, "method": {"name": "Boltzmann equation at a constant relaxation time, on HSE06's bands with spin–orbit coupling, as our own script fitted them to its levels and r²SCAN's", "program": "The DFT code and BoltzTraP2 26.3.1", "known_error": "In our tests on five undoped semimetals at 300 K, it had the wrong sign in two, and missed the measured coefficients by 8 to 79 μV/K, while it gave another, Fe₂VAl, a false gap of about 1 eV. In later tests with the DFT code on ScAs and WSi₂, whose bands overlap by over 1 eV, it had the right signs, and missed their small coefficients by up to 7 μV/K. In our tests on 16 doped crystals with gaps under 1 eV in r²SCAN, it missed 66 measured coefficients by 20 μV/K in the median, and nine in ten by under 70. Our checks add no k-points between the lines that a note describes, so a value can occasionally be off by several times what they show, above all where many bands cross near an edge, as in a supercell."}, "notes": ["Each mass is that of one parabolic band with as many electrons and the same conductivity or Seebeck coefficient. Those are of the electrons alone, and count the undoped crystal's own among them.", "While one sign of carrier conducts, the coefficient depends on how the relaxation time changes with energy, and not on its length. The second set of values has scattering in proportion to the density of states, which in doped crystals missed measurements by more, nearly always falling short, and sometimes had the wrong sign. Among undoped semimetals it had the measured sign in CoSi, NbP, NbAs, TaAs and ScAs, but on r²SCAN's bands not in Fe₂VAl.", "Doping only moves the Fermi level in the static crystal's bands, which is crude at 10²¹ per cm³. Phonon drag and polarons are left out, and whether the crystal can be so doped or so heated isn't calculated."], "caution": "Some of these results are doubtful; see the notes after them.", "values": {"net_doping_per_cm3": [1e+18, 1e+19, 1e+20, 1e+21], "seebeck_coefficient_microvolt_per_K": {"300 K": [-20, -38, -82, null], "600 K": [-19, -29, -83, null], "900 K": [-25, -30, -72, null]}, "seebeck_coefficient_with_scattering_by_density_of_states_microvolt_per_K": {"300 K": [-2, -18, -75, null], "600 K": [-15, -22, -71, null], "900 K": [-32, -36, -64, null]}, "seebeck_coefficient_by_axis_microvolt_per_K": {"best conducting": {"300 K": [-80, -92, -90, null], "600 K": [-81, -88, -108, null], "900 K": [-86, -90, -108, null]}, "second": {"300 K": [62, 47, -58, null], "600 K": [69, 62, -21, null], "900 K": [65, 60, 7, null]}, "third": {"300 K": [74, 73, null, null], "600 K": [109, 110, null, null], "900 K": [160, 159, null, null]}}, "conductivity_over_relaxation_time_1e18_per_ohm_m_s": {"300 K": [3.9, 4.1, 8.1, null], "600 K": [7.3, 7.4, 9.9, null], "900 K": [10, 11, 12, null]}, "conductivity_over_relaxation_time_by_axis_1e18_per_ohm_m_s": {"best conducting": {"300 K": [6.9, 7.4, 19, null], "600 K": [13, 14, 22, null], "900 K": [19, 20, 26, null]}, "second": {"300 K": [4.6, 4.4, 5.6, null], "600 K": [8.3, 8.1, 7.6, null], "900 K": [12, 11, 11, null]}, "third": {"300 K": [0.38, 0.36, null, null], "600 K": [0.54, 0.51, null, null], "900 K": [0.71, 0.68, null, null]}}, "undoped_seebeck_coefficient_microvolt_per_K": {"300 K": -18, "600 K": -18, "900 K": -24}, "undoped_seebeck_coefficient_with_scattering_by_density_of_states_microvolt_per_K": {"300 K": -1, "600 K": -14, "900 K": -32}, "undoped_seebeck_coefficient_by_axis_microvolt_per_K": {"best conducting": {"300 K": -78, "600 K": -80, "900 K": -86}, "second": {"300 K": 64, "600 K": 70, "900 K": 65}, "third": {"300 K": 74, "600 K": 109, "900 K": 160}}, "undoped_conductivity_over_relaxation_time_1e18_per_ohm_m_s": {"300 K": 3.9, "600 K": 7.3, "900 K": 10}, "undoped_conductivity_over_relaxation_time_by_axis_1e18_per_ohm_m_s": {"best conducting": {"300 K": 6.8, "600 K": 13, "900 K": 19}, "second": {"300 K": 4.6, "600 K": 8.3, "900 K": 12}, "third": {"300 K": 0.38, "600 K": 0.54, "900 K": 0.71}}, "undoped_carriers_of_each_sign_per_cm3": {"300 K": 2.6e+19, "600 K": 5.1e+19, "900 K": 8.1e+19}, "fermi_level_above_the_conduction_band_bottom_eV": {"300 K": [0.02, 0.02, 0.09, null], "600 K": [0.01, 0.02, 0.08, null], "900 K": [0.02, 0.02, 0.08, null]}, "conductivity_mass_in_electron_masses": {"300 K": [0.35, 0.35, 0.37, null], "600 K": [0.37, 0.38, 0.38, null], "900 K": [0.4, 0.4, 0.41, null]}, "seebeck_mass_in_electron_masses": {"300 K": [0.8, 0.79, 0.73, null], "600 K": [0.67, 0.67, 0.63, null], "900 K": [0.59, 0.59, 0.57, null]}, "highest_power_factor_over_relaxation_time_1e10_W_per_m_K2_s": {"300 K": 5.4, "600 K": 9.3, "900 K": 13}, "doping_at_that_power_factor_per_cm3": {"300 K": 1e+20, "600 K": 2e+20, "900 K": 3e+20}, "seebeck_coefficient_at_that_power_factor_microvolt_per_K": {"300 K": -79, "600 K": -80, "900 K": -79}, "overlap_of_these_bands_eV": 0.04}, "structure": {"cell": {"a": 18.062, "b": 4.847, "c": 7.8, "beta": 112.28}, "sites": [["Ba", "2a", 0, 0, 0], ["Ba", "4i", 0.1403, 0, 0.5727], ["Mg", "4i", 0.3234, 0, 0.024], ["Sb", "4i", 0.2076, 0, 0.1935], ["Sb", "4i", 0.4892, 0, 0.3102]], "relaxed_in": "r²SCAN+rVV10", "starting_structure": "a calculated one from the Open Quantum Materials Database"}, "ground_state": {"method": "r²SCAN+rVV10", "program": "dft", "energy_above_hull_meV_per_atom": 0, "magnetic_order": "none"}, "notes_on_the_results": {"notes": ["The bands are r²SCAN's, corrected by a fit to HSE06's own levels at 48 k-points. Near the edges the fit misses a point that is left out of it by about 17 meV, on average.", "The bands have an overlap of 0.04 eV, against an overlap of 0.06 eV in r²SCAN with spin–orbit coupling. A narrow gap or an overlap can change much with the method, and these results with it. HSE06 was made self-consistent on a thin k-mesh, which can widen a narrow gap by about 0.05 eV.", "Within 0.3 eV of their bottom, the conduction bands have minima at the zone-boundary point k = (0, 0, 0.5) (one valley). Here k is in the reciprocal axes of the conventional cell. Valleys with a barrier of under 15 meV between them count as one. Where two bands cross, the interpolation can make the crossing look like a valley.", "The sums count the calculated bands' states within 1.2 eV of the band edges, with BoltzTraP2's limit on the Fermi function's argument (fd._FD_XMAX) set to 60. For the second set, our script finds the mean squared velocity at each energy in bins of 0.005 meV, on up to eight randomly shifted k-meshes.", "BoltzTraP2 interpolated the bands from 1,067 k-points that symmetry leaves distinct, and misses further points near the edges by about 1 meV. The crystal's lattice planes lie up to 8.4 Å apart, so each k-point near a band edge was put on a line of 12 across the zone, at right angles to those planes. As a check, the sums were repeated with lines of half as many, and with a Fourier series that is smoother from one line to the next, and on a coarser mesh of the interpolated bands, each time with other random shifts. That changes the given tables of Seebeck coefficients and conductivities by 3% or less, with a coefficient's size taken as at least 86 μV/K and at most 500. The values along an axis are null wherever it conducts under 2% as well as the best, since the fit's errors of a few meV can exceed the bands' own dispersion along it.", "If the real crystal has a gap, even HSE06 may leave it too narrow or closed, since the structure was relaxed without one, which can move the bonds that set it.", "The undoped crystal's own electrons and holes change the coefficient by 10 μV/K or more up to 10²⁰ per cm³ at 300 K, up to 10²⁰ at 600 K and up to 10²⁰ at 900 K, and the second set's often at heavier doping and lower temperature too. Those values hang on the overlap, and on giving electrons and holes the same relaxation time.", "The undoped values hang on the overlap, and the coefficient above all on the assumption that electrons and holes have the same relaxation time.", "A Seebeck coefficient is also null where the Fermi level would lie over 0.5 eV beyond the overlap, which wasn't calculated.", "The values without an axis are for grains of all orientations side by side. In so low a symmetry the axes are the conductivity's principal ones, which are found anew at each doping and temperature. It can conduct under 5% as well along the third as it does at best, so the coefficient there is of little use, and a few carriers of the other sign can set it.", "The highest power factor is sought among the dopings of 10¹⁷ to 10²¹ per cm³ that give the coefficient the carriers' own sign, and leave the Fermi level within 0.5 eV of the overlap. At 300, 600 and 900 K its coefficient is under 100 μV/K in size, so the carriers' own conduction of heat would leave a poor thermoelectric.", "The remaining notes are on the crystal's structure and ground state.", "The ground state's bands, in r²SCAN+rVV10, touch or overlap only slightly, and that functional can close a real gap."]}, "run_times": {"this_property": ["r²SCAN single point, 2 runs (9 atoms): 9 s (36 k-points) and 19 s (135 k-points) on 4 vCPUs (AMD EPYC).", "r²SCAN single point (9 atoms, 300 k-points): 13 s on 16 vCPUs (AMD EPYC).", "r²SCAN single point with band energies, 3 runs (9 atoms, 160 k-points): from 8 s (bands at 52 k-points) to 22 s (bands at 238 k-points) on 16 vCPUs (AMD EPYC), summing to 43 s.", "r²SCAN+SOC single point with band energies, 9 runs (9 atoms, 200 k-points): from 21 s (bands at 6 k-points) to 67 s (bands at 128 k-points) on 16 vCPUs (AMD EPYC), summing to 7.6 min.", "Gaussian-process model of a hybrid's correction to the bands, 4 runs: 2 to 3 s each on 4 vCPUs (AMD EPYC), summing to 9 s.", "HSE06+SOC single point with band energies, 3 runs (9 atoms, 15 k-points, light settings): from 83 s (bands at 12 k-points) to 2.0 min (bands at 18 k-points) on 16 vCPUs (AMD EPYC), summing to 4.9 min.", "r²SCAN+SOC single point with band energies, 4 runs (9 atoms, 200 k-points): from 87 s (bands at 124 k-points) to 3.0 min (bands at 125 k-points) on 16 vCPUs (Intel Xeon), summing to 8.3 min.", "BoltzTraP2, band interpolation and Boltzmann transport, 4 runs (9 atoms, 5 bands): from 13 s to 44 s (both of those: 1,067 irreducible k-points) on 4 vCPUs (Intel Xeon), summing to 1.9 min.", "BoltzTraP2, band interpolation and search for valleys (9 atoms, 5 bands, 574 irreducible k-points): 13 s on 4 vCPUs (Intel Xeon).", "Together these used 6.0 vCPU-hours."]}}